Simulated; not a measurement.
{"formula": "BiMnSnO6", "space_group": "Pc", "property": "Mössbauer parameters", "of": {"nucleus": "119Sn"}, "method": {"name": "r²SCAN", "program": "dft", "known_error": "In our tests its isomer shifts missed 27 measured ones by 0.12 mm/s on average, and its splittings were typically a quarter off, and too large for tin(II)."}, "notes": ["The parameters are for atoms at rest. Velocities are for the γ ray of 23.87 keV. They are calculated without the U, on the structure and in the magnetic order that r²SCAN+U gave. The splitting has the sign of eQVzz, for the excited level's tabulated quadrupole moment Q of −132 mb (Stone, IAEA, INDC(NDS)-0833, 2021).", "The hyperfine field rests on the calculated magnetic order, leaves out its orbital and dipolar parts, and isn't given as a value. At Sb in Pd₂MnSb it was 15% too large (Phys. Rev. C 13, OSTI 7362589).", "The isomer shift is against CaSnO₃ or SnO₂, from the density at the nucleus by a straight line that is fitted to the measured shifts of 27 sites. How well it ranks similar crystals hasn't been tested.", "Spin–orbit coupling is left out, which can move the gradients at and beside Bi and Sn. In our tests it moved some heavy elements' by next to nothing, and Bi's in Bi₂Se₃ by over half.", "The gradients are those of the magnetic state, whose order, uneven filling of the orbitals or slight distortion can give a site a gradient or an asymmetry that the structure's symmetry forbids.", "Where the asymmetry is near 1, the signs and Vzz's axis say little.", "The remaining notes are on the crystal's structure and ground state.", "The ground state's two gaps alone don't show whether spin–orbit coupling has inverted the bands.", "r²SCAN+U can choose the wrong magnetic order, or give one to a crystal that really has none.", "With a U, an order of the d orbitals can distort a crystal far more than it really does."], "caution": "The crystal's structure or ground state is in some doubt; see the notes after the results.", "values": {"sites": {"Sn": {"isomer_shift_mm_per_s": 0.14, "quadrupole_splitting_mm_per_s": -0.65, "Vzz_1e21_V_per_m2": 6.82, "asymmetry": 0.95, "Vzz_axis": "at 71° to its shortest bond (to O)", "contact_hyperfine_field_T": null}}}, "structure": {"cell": {"a": 4.759, "b": 4.764, "c": 10.564, "beta": 114.62}, "sites": [["Bi", "2a", 0, 0.2383, 0], ["Mn", "2a", 0.336, 0.2501, 0.3337], ["Sn", "2a", 0.6682, 0.2619, 0.6677], ["O", "2a", 0.0339, 0.4507, 0.8321], ["O", "2a", 0.3135, 0.078, 0.4947], ["O", "2a", 0.3673, 0.429, 0.1763], ["O", "2a", 0.6312, 0.0491, 0.8299], ["O", "2a", 0.6916, 0.4539, 0.5009], ["O", "2a", 0.9758, 0.0401, 0.1694]], "relaxed_in": "r²SCAN+U (U = 1.7 eV on Mn)", "starting_structure": "a calculated one from the Alexandria database"}, "ground_state": {"method": "r²SCAN+U", "program": "dft", "energy_above_hull_meV_per_atom": 108, "magnetic_order": "antiferromagnetic", "kind_of_order_is_decided_in_this_method": false}, "notes_on_the_results": {"notes": ["At Sn the calculation gives a contact hyperfine field of size 9.5 T.", "By Löwdin's projections, Sn's valence shell holds 0.83 s and 1.45 p electrons, of which the p orbital along the axis of Vzz holds 0.47 electrons, and the two across it 0.49 each on average. These counts move charge from anions to cations, so they compare only between sites with like neighbours, and to about 0.03 electron. In our tests an imbalance of under 0.2 electron followed the gradient poorly. In a few test crystals an s electron was worth about +3.6 mm/s of shift, and a p electron −0.4.", "The remaining notes are on the crystal's structure and ground state.", "The crystal's relaxation began in space group P4_2nm with 18 atoms in the primitive cell, and didn't keep that symmetry.", "The electrons with a U may settle in several states, and this is the lowest that a search found in this cell.", "The crystal comes out as a metal with its U, which suits insulators: a U favours moments, and an order of charges or orbitals that would open a gap can be missed."]}, "run_times": {"this_property": ["r²SCAN single point, 3 runs (36 atoms, spin-polarised): from 57 s (24 k-points) to 8.1 min (224 k-points) on 16 vCPUs (AMD EPYC), summing to 17 min.", "r²SCAN single point with electric field gradients, 2 runs (36 atoms, spin-polarised): 3.4 min (126 k-points) and 5.4 min (240 k-points) on 16 vCPUs (AMD EPYC).", "Together these used 6.8 vCPU-hours."]}}